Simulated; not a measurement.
{"formula": "UCm3O7", "space_group": "Cmcm", "property": "relaxed structure and formation energy", "method": {"name": "r²SCAN+U (U = 1 eV on uranium)", "program": "dft", "known_error": "On oxides and halides of Ce and uranium in our tests, it missed measured formation enthalpies by 0.04 eV per atom on average."}, "notes": ["DFT took every step of the relaxation. No distortion of lower symmetry was looked for, except any that an order of spins or orbitals brings, so the crystal may be unstable against one.", "The values with spin–orbit coupling rest on a further run, with no atom moved and the spins started along c. All the others leave it out.", "The hull is built from a list of measured and predicted phases of these elements, in the same method. Most of those were relaxed by a learned potential and then loosely by DFT, which in a few left the potential's cell as it was.", "The energies of the metals with a U, and of O₂, F₂ and Cl₂, each have a shift that is fitted to measured formation enthalpies.", "The density takes Cm's mass number as 247.", "A label such as Cm1 counts that element's sites, in the structure's order.", "Our list of phases has no other structure of this formula, so none was compared.", "Nearly all the compounds of Cm from which the hull is built are copies of like elements' compounds, so a missing competing phase is likelier than usual.", "The moments on uranium are the spins alone, without the orbital moment, which opposes the spin and is usually as large or larger. The real moments on uranium, and their order, may be quite different, or they may vanish.", "The formation energy isn't corrected for spin–orbit coupling.", "In our tests on UO₂, CeO₂ and CeF₃, the gap in r²SCAN+U was about 1 to 3 eV too narrow (against the measured gaps in Chen and Kaltsoyannis, J. Phys. Chem. C 126, 11426, 2022; Lukens et al., Chemical Science, 2023; and Itoh et al., Journal of Luminescence, 2009).", "With spin–orbit coupling a gap in r²SCAN+U is usually too narrow, so it needn't be nearer the real one than the gap without.", "r²SCAN+U can choose the wrong magnetic order, or give one to a crystal that really has none."], "caution": "Some of these results are doubtful; see the notes after them.", "values": {"formation_energy_eV_per_atom": -3.637, "energy_above_hull_meV_per_atom": 0, "band_gap_eV": 2.45, "gap_is_direct": false, "least_direct_gap_eV": 2.48, "density_g_per_cm3": 10.8, "volume_Å3_per_atom": 15.25, "magnetic_order": "antiferromagnetic", "kind_of_order_is_decided_in_this_method": true, "net_moment_μB_per_formula_unit": 0.0, "band_gap_with_spin_orbit_eV": 1.91, "dimensions_of_bonding": 3, "is_polar": false, "nearest_neighbours_Å": {"U–O": 2.12, "Cm–O": 2.3}, "neighbours": {"U": "6 O (4 at 2.12 and 2 at 2.20 Å) [UO₆ octahedron, angles 79 to 101°]", "Cm1": "8 O (2 at 2.45, 2 at 2.46 and 4 at 2.65 Å) [CmO₈ cube]", "Cm2": "7 O at 2.30 to 2.54 Å", "O1": "2 U at 2.20 Å (128° apart) and 2 Cm at 2.43 Å", "O2 and O3": "4 Cm at 2.30 to 2.46 Å", "O4": "1 U at 2.12 Å and 3 Cm (1 at 2.36, 1 at 2.54 and 1 at 2.65 Å)"}, "shortest_distances_of_other_pairs_Å": {"Cm–Cm": 3.6, "U–Cm": 3.73, "U–U": 3.94}, "lowest_mixture_of_other_formulas": [{"formula": "UCmO4", "space_group": "R-3m", "share_of_atoms": 0.545, "formation_energy_eV_per_atom": -3.656, "structure_is_by_analogy": true}, {"formula": "Cm2O3", "space_group": "Ia-3", "share_of_atoms": 0.455, "formation_energy_eV_per_atom": -3.588, "structure_is_by_analogy": true}], "energy_above_that_mixture_meV_per_atom": -12}, "structure": {"cell": {"a": 7.728, "b": 11.005, "c": 7.889}, "sites": [["U", "4a", 0, 0, 0], ["Cm", "4b", 0, 0.5, 0], ["Cm", "8g", 0.2332, 0.2359, 0.25], ["O", "4c", 0, 0.088, 0.25], ["O", "4c", 0, 0.3664, 0.25], ["O", "4c", 0, 0.6315, 0.25], ["O", "16h", 0.2074, 0.1241, 0.5303]], "relaxed_in": "r²SCAN+U (U = 1 eV on uranium)", "before_relaxation": {"source": "a guess, made by putting other elements into another crystal's structure, with its cell estimated from like compounds, by learned potentials and a fit to DFT's volumes", "space_group": "Cmcm", "cell": {"a": 7.733, "b": 11.01, "c": 7.871}, "sites": [["U", "4a", 0, 0, 0], ["Cm", "4b", 0, 0.5, 0], ["Cm", "8g", 0.2325, 0.2357, 0.25], ["O", "4c", 0, 0.0892, 0.25], ["O", "4c", 0, 0.3663, 0.25], ["O", "4c", 0, 0.6319, 0.25], ["O", "16h", 0.2074, 0.1241, 0.5293]]}}, "notes_on_the_results": {"notes": ["Through its 6 O, U shares edges with 6 Cm, and corners with 2 U (U–O–U 128°) and 4 Cm. Through its 8 O, Cm1 shares edges with 2 U and 10 Cm. Through its 7 O, Cm2 shares edges with 2 U and 7 Cm, and corners with 2 U and 1 Cm.", "The formation energy is relative to uranium's fitted energy, antiferromagnetic distorted double hcp Cm and O₂'s fitted energy.", "The relaxed crystal is itself among the listed phases, one built by analogy with a form of Sm₃UO₇.", "Uranium and curium have no stable isotopes, so this crystal is radioactive.", "Occupations of the f shells' natural orbitals, out of 1 for each spin, with U = 1 eV on uranium: U, majority 0.99, 0.27, 0.25, 0.18, 0.10, 0.08, 0.06 and minority 0.22, 0.18, 0.14, 0.09, 0.08, 0.06, 0.01. These 5f orbitals are found without spin–orbit coupling, which would mix them, so the real states are combinations of them.", "The electrons with a U may settle in several states, and this is the lowest that a search found in this cell.", "The band gap is indirect, from the zone-boundary point k = (0.5, 0.5, 0.5) to Γ. The least direct gap lies at Γ. Here k is in the reciprocal axes of the conventional cell."]}, "run_times": {"relaxation_and_ground_state": ["r²SCAN+U single point, 26 runs (22 atoms, spin-polarised): from 48 s to 2.4 min (both of those: 3×3×3 k-mesh, light settings) on 4 vCPUs (Intel Xeon), summing to 45 min.", "r²SCAN+U single point, 19 runs (spin-polarised): from 19 s (22 atoms, 3×3×3 k-mesh, light settings) to 4.4 min (22 atoms, 128 k-points) on 16 vCPUs, summing to 23 min.", "r²SCAN+U search for the lowest filling of the orbitals, 2 runs (22 atoms, 8 k-points, spin-polarised, light settings): 80 s to 2.8 min each on 4 vCPUs (Intel Xeon).", "r²SCAN+U relaxation (22 atoms, 36 k-points, spin-polarised, 6 steps): 3.0 min on 16 vCPUs (Intel Xeon).", "r²SCAN+U single point with band energies, 3 runs (22 atoms, spin-polarised): from 48 s (3×3×3 k-mesh, bands at 11 k-points) to 4.5 min (128 k-points, bands at 56 k-points) on 16 vCPUs (Intel Xeon), summing to 9.3 min.", "r²SCAN+U+SOC single point with band energies, 2 runs (22 atoms, 3×3×3 k-mesh): 5.3 min (bands at 11 k-points) and 47 min (with a search for the band edges over many further k-points) on 16 vCPUs (Intel Xeon).", "Together these used 26 vCPU-hours."]}}